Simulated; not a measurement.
{"formula": "Cs2SiB4S9", "space_group": "C2", "property": "spin–orbit splittings at the band edges", "method": {"name": "r²SCAN with spin–orbit coupling", "program": "dft", "known_error": "In our tests on 11 semiconductors with no atom heavier than tellurium, r²SCAN's split-off energies were typically 5% under the measured ones (in Carrier and Wei, arXiv:cond-mat/0403409), while its gaps are usually too narrow, and its spin splittings have had only one test against measurement (Sakano et al., arXiv:1205.3005)."}, "notes": ["The bands, and so the gap, were made self-consistent with spin–orbit coupling, with no atom moved.", "Coordinates of k are in the reciprocal axes of the conventional cell.", "The remaining notes are on the crystal's structure and ground state.", "The gap in r²SCAN+rVV10 is typically 20 to 30% too narrow, by our tests."], "structure": {"cell": {"a": 10.95, "b": 12.652, "c": 8.09, "beta": 135.71}, "sites": [["Cs", "2a", 0, 0, 0], ["Cs", "2b", 0, 0.2618, 0.5], ["Si", "2a", 0, 0.4936, 0], ["B", "4c", 0.0674, 0.6492, 0.3944], ["B", "4c", 0.2298, 0.7922, 0.8211], ["S", "2b", 0, 0.5568, 0.5], ["S", "4c", 0.1216, 0.7275, 0.8868], ["S", "4c", 0.162, 0.4088, 0.9873], ["S", "4c", 0.185, 0.5733, 0.3318], ["S", "4c", 0.247, 0.7542, 0.6257]], "relaxed_in": "r²SCAN+rVV10", "starting_structure": "a guess, made by putting other elements into another crystal's structure, and relaxing or resizing it with learned potentials"}, "values": {"r²SCAN_gap_without_the_coupling_eV": 2.65, "r²SCAN_gap_with_the_coupling_eV": 2.65, "valence_top_at": "Γ", "conduction_bottom_at": "near k = (0.56, 0, 0.09)", "valence_spin_splitting_meV": 0, "valence_spin_splitting_coefficient_α_eV_Å": "under 0.05", "conduction_spin_splitting_meV": 4}, "ground_state": {"method": "r²SCAN+rVV10", "program": "dft", "energy_above_hull_meV_per_atom": 0, "magnetic_order": "none"}, "notes_on_the_results": {"notes": ["Without the coupling, neither edge is a threefold level that lies clear of the other bands, so no split-off energy is given.", "Spins at the valence edge: the band's two branches lie within 1 meV of each other. Near Γ they have no splitting that is linear in k, or one with a coefficient under 0.05 eV Å. The fit gives about 0.020, which is too small to be resolved here.", "Spins at the conduction edge: the band's two branches lie 4.0 meV apart. The edge is a valley away from the k-points at which time reversal makes them meet, so it has no linear coefficient."]}, "run_times": {"this_property": ["r²SCAN single point (16 atoms, 3×3×3 k-mesh): 12 s on 4 vCPUs (AMD EPYC).", "r²SCAN single point (16 atoms, 5×5×5 k-mesh): 11 s on 16 vCPUs (AMD EPYC).", "r²SCAN single point with band energies, 2 runs (16 atoms, 3×3×3 k-mesh): 8 s (bands at 27 k-points) and 13 s (bands at 77 k-points) on 16 vCPUs (AMD EPYC).", "r²SCAN single point with band energies (16 atoms, 3×3×3 k-mesh, bands at 15 k-points): 14 s on 4 vCPUs (AMD EPYC).", "r²SCAN+SOC single point with band energies (16 atoms, 3×3×3 k-mesh, with a search for the band edges over many further k-points): 44 s on 16 vCPUs (AMD EPYC).", "Together these used 22 vCPU-minutes."]}}